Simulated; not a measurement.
{"title": "SF₆ breaking its S–F bond, on bare Cu(100)", "sort": "an etchant's dissociation", "process": "chemical etching, by neutral molecules or atoms in a vacuum, with no ions, light or solvent", "equation": "the surface + SF₆(g) → 2 F (each on 2 Cu) + SF₄ (on 1 Cu), where S65–F70 is stretched by over a fifth, where the SF₄ is held only through its F, with no bond from its S to the surface", "notation": "A star marks an atom that is bound to the rest of the solid, a dot a dangling bond, and (g) one molecule or atom in the gas.", "surface": "bare Cu(100).", "molecules": ["SF₆, sulfur hexafluoride"], "series": [{"series": "A molecule breaks one of its bonds on a bare surface (the surface: bare Cu(100))", "what_changes": "the etchant", "here": "SF₆"}, {"series": "A molecule breaks one of its bonds on a bare surface (the etchant: SF₆)", "what_changes": "the surface and its site", "here": "bare Cu(100)"}], "method": {"slab": "The slab was cut from the bulk crystal, with 4 atomic layers. The lowest 2 are held at the bulk's places. For this record DFT relaxed all but the 32 held atoms of the slab's 64 (Cu₆₄), in a periodic cell of 10.07 by 10.07 Å at 90° (1.01 nm²) that is 22.5 Å high.", "dft": "Plane-wave PAW DFT, with a cutoff of 570 eV (around which the plane waves fade out), a 4×4 mesh of k-points shifted from Γ by 0.5 and 0.5 of a step, Gaussian smearing of 0.2 eV and a dipole correction. Each gas is one molecule in a box, at the same cutoff. Structures were converged on r²SCAN+rVV10's own forces, to 0.03 eV/Å unless a doubt says otherwise, by our optimiser, in which a learned potential only chooses the next point. Each energy is then a single point with a search for lower electronic states, magnetic ones included. The values in rev-vdW-DF2 and RPBE are such single points on r²SCAN+rVV10's structures, and not those methods' own minima or saddles. RPBE has no dispersion term, so can put a state that dispersion binds, as it does a large adsorbed molecule, far too high.", "search": "Paths were searched with the potential PET-MAD (PET-MAD-S 1.6, learned from r²SCAN without spin), with D3(BJ) added. From 3 choices of reacting atoms it relaxed 95 poses with the bonds half made, tried to climb from 3 of them to saddles, and drove the bonds from 10 other starts, and found 9 paths, repeats included. The choices were of these sorts: with only F drawn to Cu; with F drawn to Cu and S to Cu. 3 of the lowest paths were then tried in DFT. The record gives one that runs downhill from the gas if there is one, and otherwise the lowest, preferring those without side reactions. Each saddle has a negative curvature in DFT, and was followed down on both sides. A lower path, or another reaction altogether, may exist. Any barrier between the gas and the path's start wasn't searched for in DFT. Beside those counts, a second search from 20 new starts, with another learned potential, offered DFT one further path. The path that is given came from it. The lowest product was sought from poses of the whole gas, and then by 534 relaxations in another learned potential, with the fragments set down at random sites or as in like cases' products. DFT relaxed 2 of the forms that those searches gave, and 5 more, built by rule from this or like cases' products. The times that are listed leave out those searches' runs on the potentials.", "zero_point_terms": "They are harmonic, from the vibrations of 8 atoms at and around the reacting bonds, with all the others held.", "warnings": "The optimiser's points go through the program's interface for dynamics, which can warn of a trajectory's energy whenever the search jumps to an unrelated structure. A real change of electronic state at a given structure shows against its single point, and is then listed as a doubt."}, "known_errors": ["This sort of step hasn't been checked against measurements. Where 17 saddles from the same search were set against experiments, mostly for small molecules on silicon and metals, r²SCAN+rVV10's energy from the gas was off by 0.38 eV on average (70% of their mean size), and too low in 16. In a related check of 14 measured bonds of H, O, Cl and I atoms to metals, r²SCAN+rVV10 overbound by a mean 12% (28% in the four with a halogen), where RPBE erred by 5%.", "In a random 44 steps with a whole barrier, a harder search from another seed moved that by a mean 0.04 eV (3%), and lowered no highest saddle by over 0.05 eV, but in two it found only a barrier 0.3 or 0.5 eV (5 or 48%) higher. Of eight with a partial or stray path, it lowered one by 1.05 eV (75% of those barriers' mean). Of 11 with no barrier, it gave a saddle in one. ", "Energies are electronic ones, extrapolated to no smearing, with no zero-point, thermal or entropy terms and no spin–orbit coupling. They hold for this slab and coverage, and the slab's size wasn't varied for this case."], "doubts": ["Some of these results are doubtful; see the notes after them."], "reacting_bonds": {"mechanism_searched": "One S–F bond parts. The halves were drawn towards open atoms of the surface, but are free to end anywhere, or to part further.", "site_and_mechanism": "with only F drawn to Cu", "bonds_to_break": ["F66–S65"], "pairs_that_the_search_drew_together": ["Cu49–F66"]}, "outcome": "One saddle was found on the path. The lowest product found in which three of the gas's bonds have parted is 2 F (each on 2 Cu) + F (on 3 Cu) + SF₃ (on 3 Cu). DFT also met a lower product, in which more of the gas's bonds have parted, for a reaction energy of -4.46 eV in r²SCAN+rVV10. A separate search gave no usable product with just one of the gas's bonds parted.", "values": [{"quantity": "barrier", "definition": "The energy of the saddle less that of the path's start.", "eV": {"r²SCAN+rVV10": 0.35, "rev-vdW-DF2": 0.15, "RPBE": 0.38}, "agreement": "The slab's 2 methods with dispersion span 0.20 eV, or 57% of r²SCAN+rVV10's value.", "zero_point_term_to_add_eV": {"r²SCAN+rVV10": -0.15}}, {"quantity": "saddle's energy from the gas", "definition": "The energy of the saddle less that of the reactants apart. It's negative where the saddle lies below the gas's level.", "eV": {"r²SCAN+rVV10": 0.09, "rev-vdW-DF2": -0.02, "RPBE": 0.57}, "agreement": "The slab's 2 methods with dispersion lie on both sides of zero, and span 0.11 eV. RPBE, without dispersion, has the same sign as r²SCAN+rVV10.", "zero_point_term_to_add_eV": {"r²SCAN+rVV10": -0.15}}, {"quantity": "reverse barrier", "definition": "The energy of the saddle less that of the path's end.", "eV": {"r²SCAN+rVV10": 2.73, "rev-vdW-DF2": 2.47, "RPBE": 2.27}, "agreement": "The slab's 2 methods with dispersion span 0.26 eV, or 10% of r²SCAN+rVV10's value.", "zero_point_term_to_add_eV": {"r²SCAN+rVV10": 0.01}}, {"quantity": "largest rise", "definition": "Each method's own largest rise from one state to a later one, between the reactants and the products, among the states that it calculated. In r²SCAN+rVV10 it's from the path's start to the saddle.", "eV": {"r²SCAN+rVV10": 0.35, "rev-vdW-DF2": 0.15, "RPBE": 0.57}, "agreement": "The slab's 2 methods with dispersion span 0.20 eV, or 57% of r²SCAN+rVV10's value.", "zero_point_term_to_add_eV": {"r²SCAN+rVV10": -0.15}}, {"quantity": "adsorption energy", "definition": "The energy of the path's start less that of the reactants apart. It's negative where the gas binds, before it reacts. Only places near the reacting sites were searched.", "eV": {"r²SCAN+rVV10": -0.27, "rev-vdW-DF2": -0.16, "RPBE": 0.18}, "agreement": "The slab's 2 methods with dispersion agree on the sign, and span 0.11 eV, or 41% of r²SCAN+rVV10's value. RPBE, without dispersion, has the opposite sign to r²SCAN+rVV10.", "zero_point_term_to_add_eV": {"r²SCAN+rVV10": 0.0}}, {"quantity": "reaction energy", "definition": "The energy of the path's end less that of the reactants apart. It's negative where the step releases energy. The product is the minimum in which this path ends, and may not be the lowest.", "eV": {"r²SCAN+rVV10": -2.65, "rev-vdW-DF2": -2.48, "RPBE": -1.7}, "agreement": "The slab's 2 methods with dispersion agree on the sign, and span 0.17 eV, or 6% of r²SCAN+rVV10's value. RPBE, without dispersion, has the same sign as r²SCAN+rVV10.", "zero_point_term_to_add_eV": {"r²SCAN+rVV10": -0.16}}, {"quantity": "reaction energy to the lowest product found", "definition": "The energy of a further splitting, to the lowest product found, which DFT relaxed from a start that was built by rule from this or a like case's product. No path to that product was calculated. This case's series take this value. In it S65 is bonded to F70, F68, F71 and Cu57; F66 is bonded to Cu52 and Cu64; F67 is bonded to Cu55 and Cu54; F69 is bonded to Cu51, Cu50 and Cu63.", "eV": {"r²SCAN+rVV10": -4.1, "rev-vdW-DF2": -3.47, "RPBE": -2.33}, "agreement": "The slab's 2 methods with dispersion agree on the sign, and span 0.63 eV, or 15% of r²SCAN+rVV10's value. RPBE, without dispersion, has the same sign as r²SCAN+rVV10."}], "rate_constants": {"about": "log₁₀ of rates in s⁻¹ over one saddle at one site, by harmonic transition-state theory. Each takes its method's energies, and r²SCAN+rVV10's quantum vibrations of the atoms that the zero-point terms cover, with those under 50 cm⁻¹ raised to that. The spread is that of the methods with dispersion. It isn't the whole error, since tunnelling, other paths, anharmonic motion and the other atoms' entropy are left out. None is given where a barrier is too low for the theory, or from a molecule that the method binds by under 3kT. They haven't been checked against measurements, and aren't rates of growth or etching.", "tables": [{"of": "From the gas over the saddle. It's for a free site and an ideal gas at 1 Torr, and holds while adsorbed molecules mostly desorb again. None is given where they would mostly fill the site.", "rates": [{"celsius": 25, "log10_per_second": {"r²SCAN+rVV10": 3.2, "rev-vdW-DF2": null, "RPBE": -5.0}}, {"celsius": 250, "log10_per_second": {"r²SCAN+rVV10": 3.7, "rev-vdW-DF2": null, "RPBE": -1.0}}, {"celsius": 600, "log10_per_second": {"r²SCAN+rVV10": 4.2, "rev-vdW-DF2": null, "RPBE": 1.5}}]}, {"of": "From the path's start over the saddle. The molecule can desorb instead, so this doesn't rank gases by how readily they react.", "rates": [{"celsius": 25, "log10_per_second": {"r²SCAN+rVV10": 9.5, "rev-vdW-DF2": null, "RPBE": null}}, {"celsius": 250, "log10_per_second": {"r²SCAN+rVV10": 11.5, "rev-vdW-DF2": null, "RPBE": null}}]}, {"of": "Backwards from the path's end over the saddle.", "rates": [{"celsius": 25, "log10_per_second": {"r²SCAN+rVV10": -34.3, "rev-vdW-DF2": -29.8, "RPBE": -26.4}, "spread_in_decades": 4.5}, {"celsius": 250, "log10_per_second": {"r²SCAN+rVV10": -14.3, "rev-vdW-DF2": -11.8, "RPBE": -9.8}, "spread_in_decades": 2.5}, {"celsius": 600, "log10_per_second": {"r²SCAN+rVV10": -3.7, "rev-vdW-DF2": -2.2, "RPBE": -1.1}, "spread_in_decades": 1.5}]}]}, "states": {"about": "All of these are r²SCAN+rVV10's, unless a key names another method. An atom's number is its place in the cell, and a bonded neighbour is any atom within about 1.3 times the sum of the covalent radii, which at a saddle can be a mere contact. Energies count from the surface before the step, with any arriving gas far away. An imaginary wavenumber is from DFT's curvature along a direction that the optimiser's model gave, so its size is a lower limit. Where a molecule has no bound empty level, its LUMO is a state of its box. A d band's centre is taken from 10 eV below the Fermi level to 5 eV above. The dipole is the whole cell's, and is positive where its positive end is on top.", "in_order": [{"state": "the surface before the step", "is": "a minimum", "bonded_neighbours_Å": {"Cu49": "8 Cu at 2.49 to 2.52"}, "bader_charges_e": {"Cu49": -0.02}, "work_function_eV": 4.66, "d_band_centres_from_the_fermi_level_eV": {"Cu49": -2.52}, "dipole_e_Å": 0.01}, {"state": "the arriving gas", "is": "a molecule of SF₆", "lengths_Å": {"F66–S65": 1.57}, "bonded_neighbours_Å": {"S65": "F67 1.57, F71 1.57, F69 1.57, F70 1.57, F66 1.57, F68 1.57", "F66": "S65 1.57"}, "bader_charges_e": {"S65": 4.15, "F66": -0.69}, "homo_lumo_gap_eV": {"r²SCAN+rVV10": 8.23}}, {"state": "the path's start", "is": "a minimum", "energy_eV": -0.27, "lengths_Å": {"F66–S65": 1.58, "Cu49–F66": 3.09}, "bonded_neighbours_Å": {"Cu49": "8 Cu at 2.48 to 2.52", "S65": "F67 1.57, F69 1.57, F71 1.57, F68 1.58, F66 1.58, F70 1.58", "F66": "S65 1.58"}, "bader_charges_e": {"Cu49": 0.0, "S65": 4.13, "F66": -0.71, "sum over the atoms from the gas": -0.07}, "work_function_eV": 4.5, "dipole_e_Å": 0.1}, {"state": "the saddle", "is": "a saddle", "energy_eV": 0.09, "lengths_Å": {"F66–S65": 1.71, "Cu49–F66": 2.36}, "imaginary_wavenumber_per_cm": 366, "bonded_neighbours_Å": {"Cu49": "8 Cu at 2.49 to 2.57", "S65": "F71 1.59, F67 1.59, F69 1.59, F68 1.71, F66 1.71, F70 1.71", "F66": "S65 1.71"}, "bader_charges_e": {"Cu49": 0.1, "S65": 3.31, "F66": -0.61, "sum over the atoms from the gas": -0.51}, "work_function_eV": 4.9, "dipole_e_Å": -0.14}, {"state": "the path's end", "is": "a minimum", "energy_eV": -2.65, "lengths_Å": {"F66–S65": 2.64, "Cu49–F66": 1.98}, "bonded_neighbours_Å": {"Cu49": "F66 1.98, 8 Cu at 2.46 to 2.61", "S65": "F71 1.55, F69 1.56, F67 1.60, F70 1.97", "F66": "Cu49 1.98, Cu61 2.00"}, "bader_charges_e": {"Cu49": 0.24, "S65": 2.67, "F66": -0.73, "sum over the atoms from the gas": -1.5}, "work_function_eV": 4.88, "dipole_e_Å": -0.15, "other_bonds_since_the_reactants": "Cu50–F68, Cu53–F70, Cu54–F68 and Cu61–F66 formed, and S65–F68 parted"}]}, "structures": {"about": "Positions in Å of the reacting groups and the atoms that hold them, with the vacuum along +z. The minima and saddles are r²SCAN+rVV10's. The slab is periodic in its plane, so two bonded atoms may be printed a cell apart.", "the path's start": "Cu49 5.03 5.03 11.31; Cu50 5.03 7.56 11.31; Cu53 7.56 5.03 11.31; Cu54 7.55 7.55 11.31; Cu61 2.52 5.04 11.31; S65 6.66 5.91 15.21; F66 5.38 5.60 14.33; F67 5.78 6.78 16.18; F68 6.95 7.18 14.33; F69 6.36 4.63 16.08; F70 7.54 5.03 14.23; F71 7.93 6.21 16.08", "the saddle": "Cu49 5.01 5.03 11.34; Cu50 5.01 7.58 11.29; Cu53 7.59 5.00 11.34; Cu54 7.56 7.57 11.34; Cu61 2.51 5.04 11.31; S65 6.58 6.02 14.63; F66 5.26 5.65 13.61; F67 5.63 6.96 15.51; F68 6.94 7.34 13.61; F69 6.24 4.75 15.54; F70 7.56 5.05 13.62; F71 7.84 6.37 15.53", "the path's end": "Cu49 5.04 5.00 11.34; Cu50 4.99 7.60 11.37; Cu53 7.59 5.00 11.40; Cu54 7.62 7.58 11.39; Cu61 2.46 5.04 11.41; S65 5.88 5.80 14.27; F66 3.81 4.92 12.88; F67 4.79 6.62 15.11; F68 6.29 7.70 12.90; F69 5.70 4.53 15.15; F70 7.33 4.81 13.38; F71 7.04 6.42 15.10"}, "notes_on_the_results": {"doubts": ["By the path's end, S65–F68 parted too. The search didn't ask for that, and the energies include it.", "The single point of the saddle has a force of 0.10 eV/Å, where the run that made its structure had 0.02."]}, "run_times": ["search for the step's paths with the learned potential PET-MAD and D3(BJ) (71 atoms): 2,277 s on 16 vCPUs (AMD EPYC).", "starts for a second search with the learned potential PET-MAD and D3(BJ) (71 atoms): 384 s on 8 vCPUs (AMD EPYC).", "searches for saddles and their ends with a learned potential, and not DFT (71 atoms): 151 s on one shared H100.", "single points on a second search's paths with the learned potential PET-MAD and D3(BJ) (71 atoms): 37 s on 4 vCPUs (AMD EPYC).", "r²SCAN+rVV10 relaxation, with the learned potential PET-MAD choosing the steps, 10 runs (64 to 71 atoms): 100 to 2,343 s each on 16 vCPUs (AMD EPYC, AMD EPYC 9755, Intel Xeon).", "r²SCAN+rVV10 single point, with a search for lower electronic states, 13 runs (64 to 71 atoms): 478 to 1,360 s each on 16 vCPUs (AMD EPYC, AMD EPYC 9755, Intel Xeon, Intel Xeon 6975P-C).", "r²SCAN+rVV10 relaxation of a molecule in the DFT code, with the learned potential PET-MAD choosing the steps (7 atoms): 19 s on 8 vCPUs (AMD EPYC).", "r²SCAN+rVV10 single point of a molecule in the DFT code, with a search for lower electronic states (7 atoms): 17 s on 8 vCPUs (AMD EPYC).", "r²SCAN+rVV10 search for saddles and their ends in the DFT code, with the learned potential PET-MAD choosing the steps (71 atoms): 4,653 s on 16 vCPUs (AMD EPYC).", "rev-vdW-DF2 single point, with a search for lower electronic states, 2 runs (64 to 71 atoms): 350 to 744 s each on 16 vCPUs (AMD EPYC, AMD EPYC 9755).", "RPBE single point, with a search for lower electronic states, 2 runs (64 to 71 atoms): 296 to 681 s each on 16 vCPUs (AMD EPYC, AMD EPYC 9755).", "rev-vdW-DF2 single point of a molecule in the DFT code, with a search for lower electronic states (7 atoms): 13 s on 8 vCPUs (AMD EPYC).", "RPBE single point of a molecule in the DFT code, with a search for lower electronic states (7 atoms): 8 s on 8 vCPUs (AMD EPYC).", "rev-vdW-DF2 single points on 3 structures in the DFT code, with a search for lower electronic states (71 atoms): 946 s on 16 vCPUs (AMD EPYC).", "RPBE single points on 3 structures in the DFT code, with a search for lower electronic states (71 atoms): 1,184 s on 16 vCPUs (AMD EPYC).", "r²SCAN+rVV10 force constants by finite differences in the DFT code, 4 runs (64 to 71 atoms): 185 to 2,949 s each on 16 vCPUs (AMD EPYC).", "r²SCAN+rVV10 force constants by finite differences in the DFT code (7 atoms): 94 s on 8 vCPUs (AMD EPYC)."]}